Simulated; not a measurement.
{"formula": "W3Se4S2", "space_group": "P-6m2", "property": "point defect", "of": {"defect": "N on Se's site", "site": ["Se", "2g", 0, 0, 0.4038]}, "method": {"name": "r²SCAN+rVV10 supercell at one k-point, searched from several starting structures in PBEsol, corrected for its size, and set against HSE06's band edges", "program": "VASP 6.6.1, with our DFT code for the band edges and the permittivity, and pydefect 0.10.1 for the correction", "known_error": "Twenty-four acceptors' levels were 0.26 eV from measured ones on average, and mostly too deep; formation energies were 0.5 eV off for Schottky and Frenkel pairs, nearly all in halides, and a like calculation of neutral oxygen vacancies was 0.8 eV off."}, "notes": ["N₂ is taken as no richer than at 1000 K and 1 bar, and all else is at 0 K.", "Only the nearest neighbours are listed, so longer bonds may be left out.", "The remaining notes are on the crystal's structure and ground state.", "With spin–orbit coupling a gap in r²SCAN+rVV10 is usually too narrow, so it needn't be nearer the real one than the gap without."], "caution": "Some of these results are doubtful; see the notes after them.", "values": {"host_band_gap_eV": 1.07, "stable_charges": [0, -1], "further_charges_may_be_stable": true, "transition_levels": [{"charges": "0/-1", "above_valence_band_eV": 0.7, "below_conduction_band_eV": 0.37}], "formation_energy_with_fermi_level_at_valence_band_top_eV": {"0": 1.32, "-1": 2.03}, "formation_energy_with_fermi_level_in_mid_gap_eV": 1.32, "growth_for_these_energies": {"favours_the_defect": "most", "chemical_potentials_from_elements_at_0_K_eV": {"N": -1.03, "Se": -0.9}, "in_equilibrium_with": ["the phases into which the crystal would decompose, in its place", "N₂ gas at 1000 K and 1 bar", "solid WSe₂ from the Materials Project", "solid WN from OQMD"]}, "unpaired_electrons": {"0": 1, "-1": 0}}, "structure": {"cell": {"a": 3.253, "c": 20.001}, "sites": [["W", "1a", 0, 0, 0], ["W", "2h", "1/3", "2/3", 0.3197], ["Se", "2g", 0, 0, 0.2356], ["Se", "2g", 0, 0, 0.4038], ["S", "2h", "1/3", "2/3", 0.0768]], "relaxed_in": "r²SCAN+rVV10", "starting_structure": "a calculated one from the Alexandria database"}, "ground_state": {"method": "r²SCAN+rVV10", "program": "our DFT code", "energy_above_hull_meV_per_atom": 21, "magnetic_order": "none"}, "notes_on_the_results": {"notes": ["The perfect crystal gains by a distortion that a defect or a carrier set off in another calculation, so it is probably unstable at 0 K, and these numbers are for the undistorted form.", "Charges from +1 to −1 were calculated, in a supercell of 81 atoms whose images lie 9.8 Å apart. There, at one mean-value k-point, away from Γ, VASP relaxed nine defect structures with PBEsol, and then, with r²SCAN+rVV10, the best at each charge that the defect held. A relaxation stops, often at its first step in the second functional, once it is predicted to gain under 4 meV more in the first or 8 meV in the second, and that gain is counted. One that runs out of steps may have up to 50 meV left. The size correction (after Kumagai and Oba) uses a static permittivity of 5.3 to 13.9 by axis. Of two sites it is on the one that is lowest at a charge of −1, by 0.04 eV in PBEsol. Its other charges were started only there, and on another site its levels may differ.", "Aligned by the mean electrostatic potential, HSE06's valence-band top lies 0.21 eV below r²SCAN+rVV10's, and its conduction-band bottom 0.10 eV above r²SCAN+rVV10's, whose gap is 0.77 eV with the supercell's settings. These values leave out spin–orbit coupling, which narrows the ground state's gap by 0.14 eV. Unless it is said below, a deep level stays put while those edges move, so its depth changes by that edge's shift.", "At a charge of 0 the hole has a wide orbital made of the band's own states, so that hole's energy is counted from the valence-band top, and moves with it from r²SCAN to HSE06. At a charge of −1 the electron has a wide orbital made of the band's own states, so that electron's energy is counted from the conduction-band bottom, and moves with it from r²SCAN to HSE06.", "At a charge of −1, it has 3 W at 2.01 Å, where Se had 3 W at 2.52 Å, and lies 0.7 Å off the site. At a charge of 0, with one unpaired electron and 61% of the atoms' spin on two W and one N, it has 3 W at 2.01 Å, where Se had 3 W at 2.52 Å, and lies 0.7 Å off the site.", "These energies put the crystal 21 meV per atom above its competing phases of other formulas, which is within the functional's error, so it is taken as level with them, which narrows the chemical potentials' range or fixes them.", "The following capture's numbers are only for information, and aren't settled, since a carrier has a wide orbital, which so small a cell confines. At a charge of −1 the defect can capture a hole from the valence-band top, which frees 0.70 eV. The atoms then move, by 0.7 amu^½ Å in mass-weighted distance, and give 0.03 eV to phonons, so the emission peaks at 0.68 eV. They relax too little within the cell for the phonons' energy to be told from noise, but by a classical estimate the band is 0.09 eV wide at half its height at 300 K. As it came, that energy is 49 meV, for a Huang–Rhys factor of 0.6, which is only for information. The two states' parabolas cross 4.3 eV up, which is the classical barrier to capture without light. Any error in HSE06's gap passes into these energies.", "These further numbers aren't settled. A state at a charge of +1 isn't counted, since a carrier is too loosely held for this method to be trusted on its energy. If it is counted, then by r²SCAN+rVV10's own states, at +1, 0 and −1, (+1/0) lies 0.06 eV above the valence-band top. A carrier in a wide orbital is counted from its band edge there, and moves with it from r²SCAN to HSE06. The energy of a hole in a wide orbital depends on the cell. At its one k-point, the perfect crystal's highest filled level lies 0.22 eV below the valence-band top. At a charge of 0 the search for a trapped hole found one that is bound by 0.70 eV, but only 16% of it lies on its leading atom. The distortion that traps the hole costs 0.05 eV, so that its light would peak at 0.32 eV.", "The remaining notes are on the crystal's structure and ground state.", "At its size, the gap in r²SCAN+rVV10 is typically 20 to 40% too narrow, by our tests, and can be under half the real one."]}, "run_times": {"this_property": ["Our DFT code, r²SCAN single point, 2 runs (9 atoms): 12 s (98 k-points) and 19 s (288 k-points) on 4 vCPUs (AMD EPYC).", "Our DFT code, r²SCAN single point with band energies, 3 runs (9 atoms, 200 k-points): from 18 s (bands at 6 k-points) to 24 s (bands at 79 k-points) on 4 vCPUs (AMD EPYC), summing to 65 s.", "Our DFT code, HSE06 single point with band energies (9 atoms, 128 k-points, bands at 3 k-points): 1.8 min on 16 vCPUs (Intel Xeon).", "Our DFT code, HSE06 single point (9 atoms, 128 k-points): 55 s on 16 vCPUs (Intel Xeon).", "Our DFT code, r²SCAN single point with band energies (9 atoms, 162 k-points, bands at 4 k-points): 13 s on 4 vCPUs (Intel Xeon).", "Our DFT code, r²SCAN DFPT Γ-point phonons, permittivity and Born charges with their ground state (9 atoms, 200 k-points, further k-points of its own for the field's response): 65 s on 16 vCPUs (Intel Xeon).", "pydefect, finite-size charge corrections, 15 runs: 2 to 4 s each on 4 vCPUs, summing to 45 s.", "Its runs, timed or not, include those on the perfect crystal, and any on an element, but not those behind its hull of competing phases."]}}